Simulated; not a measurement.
{"formula": "Eu5Ge3", "space_group": "I4/mcm", "property": "electric field gradients and quadrupole couplings", "method": {"name": "r²SCAN", "program": "dft", "known_error": "In our tests on 74 crystals, none a known magnet or with a U, 83 quadrupole couplings lay typically 10% from the measured ones, but small ones can be far off, and in four salts with nearly degenerate d orbitals Fe's Mössbauer splittings were mostly 1.6 to 3 times too large."}, "notes": ["The gradients are for atoms at rest. Vzz is the tensor's principal value of largest size. A coupling is the size of eQVzz/h, for the isotope's tabulated quadrupole moment Q (Stone, IAEA, INDC(NDS)-0833, 2021). A site's number counts its element's sites in the structure's order.", "Spin–orbit coupling is left out, which can move the gradients at and beside Eu. In our tests it moved some heavy elements' by next to nothing, and Bi's in Bi₂Se₃ by over half.", "We haven't compared a gradient at Eu with measurement, so the known error doesn't cover it.", "The gradients are those of the magnetic state, whose order, uneven filling of the orbitals or slight distortion can give a site a gradient or an asymmetry that the structure's symmetry forbids. Where it makes a site's atoms differ, the largest is given. An NQR line leaves out the hyperfine field of that order, which would split it.", "The remaining notes are on the crystal's structure and ground state.", "r²SCAN puts Eu's filled 4f levels too high, which narrows the gap of a compound of divalent Eu or closes it, and its volume can be 5% too small.", "r²SCAN can choose the wrong magnetic order in a metal."], "caution": "Some of these results are doubtful; see the notes after them.", "structure": {"cell": {"a": 7.893, "c": 14.844}, "sites": [["Eu", "4c", 0, 0, 0], ["Eu", "16l", 0.1755, 0.6755, 0.1461], ["Ge", "4a", 0, 0, 0.25], ["Ge", "8h", 0.3849, 0.8849, 0]], "relaxed_in": "r²SCAN", "starting_structure": "a calculated one from the Materials Project"}, "values": {"sites": {"Eu1": {"Vzz_1e21_V_per_m2": 16.1, "asymmetry": 0.0, "Vzz_axis": "along c", "isotope": "151Eu", "quadrupole_coupling_size_MHz": 350, "highest_NQR_line_MHz": 105}, "Eu2": {"Vzz_1e21_V_per_m2": 6.02, "asymmetry": 0.92, "Vzz_axis": "at 17° to its shortest bond (to Ge)", "isotope": "151Eu", "quadrupole_coupling_size_MHz": 131, "highest_NQR_line_MHz": 35.2}, "Ge1": {"Vzz_1e21_V_per_m2": 2.36, "asymmetry": 0.0, "isotope": "73Ge", "quadrupole_coupling_size_MHz": 11.2, "highest_NQR_line_MHz": 1.87}, "Ge2": {"Vzz_1e21_V_per_m2": 10.8, "asymmetry": 0.07, "isotope": "73Ge", "quadrupole_coupling_size_MHz": 51.1, "highest_NQR_line_MHz": 8.51}}}, "ground_state": {"method": "r²SCAN", "program": "dft", "energy_above_hull_meV_per_atom": 0, "magnetic_order": "ferromagnetic"}, "notes_on_the_results": {"notes": ["At Ge1 and Ge2, a coarser mesh of k-points may change the gradient by up to a quarter, or by 0.04 × 10²¹ V/m² where it is small.", "Where the asymmetry is near 1, Vzz's sign and axis say little."]}, "run_times": {"this_property": ["r²SCAN single point with electric field gradients, 2 runs (16 atoms, spin-polarised): 70 s (200 k-points) and 2.3 min (432 k-points) on 16 vCPUs (AMD EPYC)."]}}